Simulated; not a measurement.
{"formula": "YNiZn2", "space_group": "Cmcm", "property": "orbital make-up of the electronic states", "method": {"name": "r²SCAN, with Löwdin's projections of the states", "program": "our DFT code", "known_error": "In our tests on 61 crystals, our DFT code and VASP agreed within 0.05 eV on a centre and 1 point on a share nine times in ten, but another choice of orbitals often changes a share by 10 to 60% of itself, and typically moves a centre by 0.1 eV, or by 0.3 for an early metal's d and 0.7 for a metal's p."}, "notes": ["Our DFT code projects the states on free atoms' orbitals, made orthogonal by Löwdin's method, and our own script averages over energy, so counts and shares are approximate.", "A shell's centre is the mean energy of the middle 80% of its filled states, over all its element's atoms, and its marks are the means around their 10% and 90% points. Its count includes its share of the bonds, so a formally empty shell has one too.", "In our tests against measurement (in arXiv:1505.05245 and arXiv:2007.11150), r²SCAN put the d states of Zn and Cd 1.6 to 3.2 eV too high.", "Energies are from the Fermi level, and states are counted down to −12 eV, or −17 for Y 4d and Zn 3d. A shell may have gaps between its marks, so its centre is a mean and needn't be a level. Weight in a distant band can pull a mark far out, and the centre too.", "Densities of states are of both spins, and are converged to about 5%, except beside narrow peaks and in dips. Those at the Fermi level are averaged over about 0.1 eV, so beside a steep edge they take in its tail.", "The d shell of Y is wide enough to take in part of the neighbours' states, so its weight in the filled states and at the Fermi level can be too high."], "caution": "Some of these results are doubtful; see the notes after them.", "structure": {"cell": {"a": 3.768, "b": 18.362, "c": 4.03}, "sites": [["Y", "4c", 0, 0.1127, 0.25], ["Ni", "4c", 0, 0.3319, 0.25], ["Zn", "4c", 0, 0.4625, 0.25], ["Zn", "4c", 0, 0.7483, 0.25]], "relaxed_in": "r²SCAN", "starting_structure": "a calculated one from the Alexandria database"}, "values": {"filled_shells": {"Y 4d": {"electrons_per_atom": 2.4, "centre_eV": -2.24, "lower_mark_eV": -5.7, "upper_mark_eV": -0.3}, "Ni 3d": {"electrons_per_atom": 9.0, "centre_eV": -1.82, "lower_mark_eV": -2.8, "upper_mark_eV": -1.1}, "Zn 3d": {"electrons_per_atom": 10.0, "centre_eV": -7.36, "lower_mark_eV": -7.8, "upper_mark_eV": -7.0}}, "states_at_the_fermi_level_per_eV_per_atom": 0.58, "mean_states_per_eV_per_atom_in_ranges_from_the_fermi_level": {"−1.5 to 0 eV": 0.68, "−0.3 to 0 eV": 0.6, "0 to 0.3 eV": 0.6, "0 to 1.5 eV": 0.58}, "shares_at_the_fermi_level_percent": {"Y 4d": 39, "Ni 3d": 20, "Zn 3d": 1, "the rest": 40}, "states_at_the_fermi_level_per_eV_per_atom_of_its_element": {"Y 4d": 0.9, "Ni 3d": 0.47, "Zn 3d": 0.011}}, "ground_state": {"method": "r²SCAN", "program": "our DFT code", "energy_above_hull_meV_per_atom": 36, "magnetic_order": "none"}, "notes_on_the_results": {"notes": ["Within 1.5 eV of the Fermi level the density of states, per eV and atom and averaged over about 0.1 eV, is highest (1.70) at the lower end of that range. Within 1.5 eV of the Fermi level it is lowest (0.48) at −0.90 eV.", "The rest of the states lies in shells that aren't named, such as most elements' outer s, or in no orbital, as between the atoms. At the Fermi level it is so large that the named shells are a poor description. Most metals' empty p shells aren't projected on, so their neighbours' counts and shares take in part of that weight.", "The remaining notes are on the crystal's structure and ground state.", "Another structure of this formula, one from OQMD in space group Cmcm too but with its atoms arranged differently, lies 32 meV per atom below the crystal."]}, "run_times": {"this_property": ["Our DFT code, r²SCAN single point with density of states (8 atoms, 900 k-points, 5,184-point k-mesh for the density of states): 26 s on 16 vCPUs (AMD EPYC)."]}}